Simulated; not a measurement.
{"material": "monolayer GaTe on TiC(100)", "family": "contacts to monolayer semiconductors", "design": {"channel": "GaTe", "contact": "TiC", "face": null}, "system": "monolayer GaTe on TiC(100)", "channel": "GaTe", "contact": "TiC", "contact_structure": "rock salt", "contact_face": "(100)", "method": "One unstrained sheet on a slab of the contact, relaxed in r²SCAN+rVV10 by our DFT code, with 0.1 eV of Gaussian smearing, from a structure that the learned potential PET-MAD had chosen and relaxed. The free sheet's HSE06 band edges, with spin–orbit shifts from r²SCAN in VASP, are placed by the electrostatic potential at the sheet's innermost atoms. The values are the cells' weighted mean.", "check_against_measurements": {"summary": "Against published spectra of 18 monolayers on clean conductors (such as those of Bruix et al.), hole barriers were 0.20 eV off (root mean square, and 0.64 at worst), and the change from one channel to another 0.13 eV off, while three monolayer transistors' electron barriers (Xing et al. and Liu et al.) were 0.16 to 0.63 eV under the calculated ones. The change from one contact to another is much less sure: in those spectra it was 0.23 eV off, no better than predicting no change (0.20), and in devices, mostly of thicker flakes that were calculated as one sheet, it was 0.34 eV off against 0.42, a gain that rests on one laboratory's series, with only 5 of 14 large calculated changes measured at half their size or more. One more measured contact gave no result, as its relaxation didn't settle. A later comparison, with one spectrum each of MoSSe, WSSe, PtTe₂, phosphorene, arsenene and PbI₂ (such as that of Sakano et al.), was worse: their hole barriers were 0.38 eV off (0.73 for phosphorene), and a change of channel 0.41 eV, against 0.73 for predicting none. Beyond those, only the dichalcogenides of Mo and W, PtSe₂, InSe and GaSe were compared. The other properties, the metallic compounds and most of the other contacts weren't.", "properties": {"electron barrier": {"bar": "missed, with an error of 0.23 eV in a change of contact in spectra, against 0.20 for predicting no change, though it met the bar in devices and, over all the spectra, for a change of channel", "least_change_taken_as_resolved": "0.45 eV"}, "hole barrier": {"bar": "missed, with an error of 0.23 eV in a change of contact in spectra, against 0.20 for predicting no change, though it met the bar in devices and, over all the spectra, for a change of channel", "least_change_taken_as_resolved": "0.45 eV"}}, "failed": {"a barrier's change between two contacts, against spectra": "an error in a change of 0.23 eV, against a bar of 0.40 and 0.20 for predicting no change, though it beat that against devices"}}, "limits": "This is an ideal, clean and static contact to an undoped sheet, unlike a metal that is evaporated straight onto one. The free sheet's edges are moved rigidly, which leaves out the contact's screening of the gap and the mixing of their states. Barriers read from transistors can be far lower. Only pure Fe, Co and Ni have spin, and no charge density wave is looked for, though a contact's free top layer can relax into one. The sheet can shift one thin slab's work function by up to about 0.3 eV.", "definitions": "The electron barrier is the sheet's conduction edge less the Fermi level, and the hole barrier the Fermi level less its valence edge. The spacing is between the two facing planes of atoms. The work of separation parts the two without letting either relax.", "free_sheet": {"structure": "GaSe type", "lattice_A": [4.064, 4.064], "ionisation_energy_eV": 5.626, "electron_affinity_eV": 3.504}, "values": {"electron_barrier_eV": 0.926, "hole_barrier_eV": 1.197, "work_function_of_slab_underside_eV": 4.679, "vacuum_level_change_on_adding_sheet_eV": -0.239, "rigid_work_of_separation_J_per_m2": 0.353, "spacing_between_outer_planes_A": 3.397}, "cells": [{"contact_thickness": "5 planes", "contact_strains": [0.0303, -0.0086], "area_A2": 143.02, "weight": 0.5, "values": {"electron_barrier_eV": 0.95, "hole_barrier_eV": 1.172, "work_function_of_slab_underside_eV": 4.704, "vacuum_level_change_on_adding_sheet_eV": -0.24, "rigid_work_of_separation_J_per_m2": 0.354, "spacing_between_outer_planes_A": 3.39}, "largest_force_eV_per_A": 0.022, "structure_from_learned_potential": {"cell_A": [[-0.0, 7.039, 0.0], [-20.319, 0.0, 0.0], [0.0, 0.0, 30.895]], "symbols": ["Ga", "Ga", "Te", "Te", "Ga", "Ga", "Te", "Te", "Ga", "Ga", "Te", "Te", "Ga", "Ga", "Te", "Te", "Ga", "Ga", "Te", "Te", "Ga", "Ga", "Te", "Te", "Ga", "Ga", "Te", "Te", "Ga", "Ga", "Te", "Te", "Ga", "Ga", "Te", "Te", "Ga", "Ga", "Te", "Te", "Ti", "Ti", "Ti", "Ti", "Ti", "Ti", "Ti", "Ti", "Ti", "Ti", "Ti", "Ti", "Ti", "Ti", "Ti", "C", "C", "C", "C", "C", "C", "C", "C", "C", "C", "C", "C", "C", "C", "C", "Ti", "Ti", "Ti", "Ti", "Ti", "Ti", "Ti", "Ti", "Ti", "Ti", "Ti", "Ti", "Ti", "Ti", "Ti", "C", "C", "C", "C", "C", "C", "C", "C", "C", "C", "C", "C", "C", "C", "C", "Ti", "Ti", "Ti", "Ti", "Ti", "Ti", "Ti", "Ti", "Ti", "Ti", "Ti", "Ti", "Ti", "Ti", "Ti", "C", "C", "C", "C", "C", "C", "C", "C", "C", "C", "C", "C", "C", "C", "C", "Ti", "Ti", "Ti", "Ti", "Ti", "Ti", "Ti", "Ti", "Ti", "Ti", "Ti", "Ti", "Ti", "Ti", "Ti", "C", "C", "C", "C", "C", "C", "C", "C", "C", "C", "C", "C", "C", "C", "C", "Ti", "Ti", "Ti", "Ti", "Ti", "Ti", "Ti", "Ti", "Ti", "Ti", "Ti", "Ti", "Ti", "Ti", "Ti", "C", "C", "C", "C", "C", "C", "C", "C", "C", "C", "C", "C", "C", "C", "C"], "positions_A": [[-24.129, 4.84, 22.544], [-24.127, 4.838, 20.105], [-24.143, 7.182, 23.827], [-24.116, 7.226, 18.88], [-26.17, 8.386, 22.566], [-26.155, 8.387, 20.136], [-26.143, 10.714, 23.868], [-26.153, 10.744, 18.847], [-20.102, 4.842, 22.582], [-20.106, 4.817, 20.159], [-20.095, 7.169, 23.886], [-20.128, 7.136, 18.837], [-22.096, 8.354, 22.582], [-22.099, 8.348, 20.162], [-22.124, 10.7, 23.856], [-22.086, 10.66, 18.858], [-16.044, 4.789, 22.608], [-16.057, 4.773, 20.19], [-16.064, 7.157, 23.85], [-16.053, 7.104, 18.94], [-18.095, 8.335, 22.558], [-18.11, 8.31, 20.122], [-18.089, 10.669, 23.861], [-18.104, 10.683, 18.888], [-11.993, 4.819, 22.579], [-11.985, 4.825, 20.149], [-11.957, 7.167, 23.857], [-11.99, 7.2, 18.912], [-14.015, 8.337, 22.617], [-14.019, 8.328, 20.204], [-14.002, 10.683, 23.895], [-14.04, 10.634, 18.892], [-7.854, 4.852, 22.604], [-7.83, 4.876, 20.188], [-7.868, 7.202, 23.87], [-7.832, 7.186, 18.869], [-9.912, 8.33, 22.578], [-9.9, 8.351, 20.149], [-9.92, 10.701, 23.818], [-9.875, 10.738, 18.963], [-2.71, 5.632, 15.552], [-1.356, 2.82, 15.586], [0.003, -0.001, 15.602], [-5.423, 4.219, 15.592], [-4.068, 1.398, 15.57], [-9.49, 5.621, 15.546], [-8.137, 2.812, 15.548], [-6.785, -0.0, 15.576], [-12.188, 4.223, 15.541], [-10.836, 1.405, 15.546], [-16.246, 5.641, 15.557], [-14.896, 2.817, 15.57], [-13.539, -0.002, 15.554], [-18.953, 4.219, 15.579], [-17.6, 1.409, 15.547], [-19.638, 2.126, 15.65], [-18.273, 6.341, 15.651], [-16.908, 3.528, 15.626], [-2.027, 0.712, 15.646], [-0.669, 4.941, 15.645], [-6.104, 2.089, 15.644], [-4.758, 6.319, 15.633], [-3.399, 3.519, 15.643], [-8.825, 0.715, 15.622], [-7.466, 4.924, 15.647], [-12.862, 2.116, 15.632], [-11.506, 6.318, 15.612], [-10.17, 3.514, 15.599], [-15.561, 0.732, 15.612], [-14.218, 4.96, 15.629], [-2.032, 0.704, 13.48], [-0.677, 4.927, 13.48], [-19.642, 2.112, 13.48], [-4.741, 6.335, 13.48], [-3.386, 3.519, 13.48], [-8.805, 0.704, 13.48], [-7.45, 4.927, 13.48], [-6.096, 2.112, 13.48], [-11.514, 6.335, 13.48], [-10.16, 3.519, 13.48], [-15.578, 0.704, 13.48], [-14.224, 4.927, 13.48], [-12.869, 2.112, 13.48], [-18.287, 6.335, 13.48], [-16.933, 3.519, 13.48], [-18.965, 4.223, 13.491], [-17.61, 1.408, 13.491], [-16.255, 5.631, 13.491], [-1.355, 2.816, 13.491], [0.0, 0.0, 13.491], [-5.418, 4.223, 13.491], [-4.064, 1.408, 13.491], [-2.709, 5.631, 13.491], [-8.128, 2.816, 13.491], [-6.773, 0.0, 13.491], [-12.192, 4.223, 13.491], [-10.837, 1.408, 13.491], [-9.482, 5.631, 13.491], [-14.901, 2.816, 13.491], [-13.546, 0.0, 13.491], [-1.355, 2.816, 11.325], [0.0, 0.0, 11.325], [-18.965, 4.223, 11.325], [-4.064, 1.408, 11.325], [-2.709, 5.631, 11.325], [-8.128, 2.816, 11.325], [-6.773, 0.0, 11.325], [-5.418, 4.223, 11.325], [-10.837, 1.408, 11.325], [-9.482, 5.631, 11.325], [-14.901, 2.816, 11.325], [-13.546, 0.0, 11.325], [-12.192, 4.223, 11.325], [-17.61, 1.408, 11.325], [-16.255, 5.631, 11.325], [-18.287, 6.335, 11.324], [-16.933, 3.519, 11.324], [-15.578, 0.704, 11.324], [-0.677, 4.927, 11.324], [-19.642, 2.112, 11.324], [-4.741, 6.335, 11.324], [-3.386, 3.519, 11.324], [-2.032, 0.704, 11.324], [-7.45, 4.927, 11.324], [-6.096, 2.112, 11.324], [-11.514, 6.335, 11.324], [-10.16, 3.519, 11.324], [-8.805, 0.704, 11.324], [-14.224, 4.927, 11.324], [-12.869, 2.112, 11.324], [-0.677, 4.927, 9.178], [-19.642, 2.112, 9.178], [-18.287, 6.335, 9.178], [-3.386, 3.519, 9.178], [-2.032, 0.704, 9.178], [-7.45, 4.927, 9.178], [-6.096, 2.112, 9.178], [-4.741, 6.335, 9.178], [-10.16, 3.519, 9.178], [-8.805, 0.704, 9.178], [-14.224, 4.927, 9.178], [-12.869, 2.112, 9.178], [-11.514, 6.335, 9.178], [-16.933, 3.519, 9.178], [-15.578, 0.704, 9.178], [-17.61, 1.408, 9.168], [-16.255, 5.631, 9.168], [-14.901, 2.816, 9.168], [-20.319, 0.0, 9.168], [-18.965, 4.223, 9.168], [-4.064, 1.408, 9.168], [-2.709, 5.631, 9.168], [-1.355, 2.816, 9.168], [-6.773, 0.0, 9.168], [-5.418, 4.223, 9.168], [-10.837, 1.408, 9.168], [-9.482, 5.631, 9.168], [-8.128, 2.816, 9.168], [-13.546, 0.0, 9.168], [-12.192, 4.223, 9.168], [0.0, 0.0, 7.096], [-18.965, 4.223, 7.096], [-17.61, 1.408, 7.096], [-2.709, 5.631, 7.096], [-1.355, 2.816, 7.096], [-6.773, 0.0, 7.096], [-5.418, 4.223, 7.096], [-4.064, 1.408, 7.096], [-9.482, 5.631, 7.096], [-8.128, 2.816, 7.096], [-13.546, 0.0, 7.096], [-12.192, 4.223, 7.096], [-10.837, 1.408, 7.096], [-16.255, 5.631, 7.096], [-14.901, 2.816, 7.096], [-16.933, 3.519, 7.0], [-15.578, 0.704, 7.0], [-14.224, 4.927, 7.0], [-19.642, 2.112, 7.0], [-18.287, 6.335, 7.0], [-3.386, 3.519, 7.0], [-2.032, 0.704, 7.0], [-0.677, 4.927, 7.0], [-6.096, 2.112, 7.0], [-4.741, 6.335, 7.0], [-10.16, 3.519, 7.0], [-8.805, 0.704, 7.0], [-7.45, 4.927, 7.0], [-12.869, 2.112, 7.0], [-11.514, 6.335, 7.0]]}, "structure_after_dft": {"cell_A": [[-0.0, 7.039, 0.0], [-20.319, 0.0, 0.0], [0.0, 0.0, 30.895]], "symbols": ["Ga", "Ga", "Te", "Te", "Ga", "Ga", "Te", "Te", "Ga", "Ga", "Te", "Te", "Ga", "Ga", "Te", "Te", "Ga", "Ga", "Te", "Te", "Ga", "Ga", "Te", "Te", "Ga", "Ga", "Te", "Te", "Ga", "Ga", "Te", "Te", "Ga", "Ga", "Te", "Te", "Ga", "Ga", "Te", "Te", "Ti", "Ti", "Ti", "Ti", "Ti", "Ti", "Ti", "Ti", "Ti", "Ti", "Ti", "Ti", "Ti", "Ti", "Ti", "C", "C", "C", "C", "C", "C", "C", "C", "C", "C", "C", "C", "C", "C", "C", "Ti", "Ti", "Ti", "Ti", "Ti", "Ti", "Ti", "Ti", "Ti", "Ti", "Ti", "Ti", "Ti", "Ti", "Ti", "C", "C", "C", "C", "C", "C", "C", "C", "C", "C", "C", "C", "C", "C", "C", "Ti", "Ti", "Ti", "Ti", "Ti", "Ti", "Ti", "Ti", "Ti", "Ti", "Ti", "Ti", "Ti", "Ti", "Ti", "C", "C", "C", "C", "C", "C", "C", "C", "C", "C", "C", "C", "C", "C", "C", "Ti", "Ti", "Ti", "Ti", "Ti", "Ti", "Ti", "Ti", "Ti", "Ti", "Ti", "Ti", "Ti", "Ti", "Ti", "C", "C", "C", "C", "C", "C", "C", "C", "C", "C", "C", "C", "C", "C", "C", "Ti", "Ti", "Ti", "Ti", "Ti", "Ti", "Ti", "Ti", "Ti", "Ti", "Ti", "Ti", "Ti", "Ti", "Ti", "C", "C", "C", "C", "C", "C", "C", "C", "C", "C", "C", "C", "C", "C", "C"], "positions_A": [[-24.133, 4.833, 22.626], [-24.138, 4.832, 20.188], [-24.144, 7.175, 23.892], [-24.135, 7.216, 18.963], [-26.172, 8.38, 22.657], [-26.164, 8.384, 20.227], [-26.146, 10.71, 23.936], [-26.17, 10.727, 18.923], [-20.103, 4.838, 22.659], [-20.113, 4.826, 20.232], [-20.09, 7.165, 23.948], [-20.124, 7.145, 18.908], [-22.095, 8.344, 22.661], [-22.102, 8.341, 20.237], [-22.125, 10.693, 23.915], [-22.099, 10.662, 18.941], [-16.04, 4.79, 22.682], [-16.055, 4.785, 20.258], [-16.061, 7.155, 23.912], [-16.038, 7.129, 19.013], [-18.091, 8.331, 22.637], [-18.107, 8.32, 20.199], [-18.086, 10.668, 23.917], [-18.1, 10.693, 18.965], [-11.989, 4.817, 22.67], [-11.99, 4.819, 20.239], [-11.955, 7.164, 23.929], [-11.984, 7.185, 18.997], [-14.008, 8.335, 22.699], [-14.012, 8.335, 20.279], [-14.002, 10.682, 23.96], [-14.031, 10.648, 18.974], [-7.858, 4.84, 22.684], [-7.844, 4.852, 20.264], [-7.87, 7.19, 23.934], [-7.851, 7.174, 18.966], [-9.913, 8.326, 22.666], [-9.908, 8.336, 20.236], [-9.922, 10.694, 23.892], [-9.899, 10.715, 19.038], [-2.712, 5.632, 15.526], [-1.358, 2.826, 15.551], [0.003, 0.002, 15.565], [-5.425, 4.216, 15.555], [-4.066, 1.395, 15.54], [-9.488, 5.625, 15.522], [-8.137, 2.813, 15.522], [-6.784, -0.0, 15.543], [-12.189, 4.224, 15.521], [-10.839, 1.407, 15.524], [-16.249, 5.642, 15.531], [-14.895, 2.821, 15.538], [-13.541, 0.001, 15.529], [-18.954, 4.218, 15.546], [-17.602, 1.411, 15.524], [-19.634, 2.12, 15.634], [-18.273, 6.339, 15.632], [-16.914, 3.522, 15.618], [-2.034, 0.704, 15.631], [-0.674, 4.933, 15.631], [-6.107, 2.092, 15.628], [-4.752, 6.321, 15.623], [-3.396, 3.517, 15.629], [-8.822, 0.708, 15.615], [-7.466, 4.919, 15.628], [-12.862, 2.112, 15.624], [-11.509, 6.32, 15.611], [-10.167, 3.513, 15.601], [-15.566, 0.72, 15.61], [-14.218, 4.948, 15.62], [-2.032, 0.704, 13.442], [-0.677, 4.927, 13.442], [-19.642, 2.112, 13.442], [-4.741, 6.335, 13.442], [-3.386, 3.519, 13.442], [-8.805, 0.704, 13.442], [-7.45, 4.927, 13.442], [-6.096, 2.112, 13.442], [-11.514, 6.335, 13.442], [-10.16, 3.519, 13.442], [-15.578, 0.704, 13.442], [-14.224, 4.927, 13.442], [-12.869, 2.112, 13.442], [-18.287, 6.335, 13.442], [-16.933, 3.519, 13.442], [-18.965, 4.223, 13.467], [-17.61, 1.408, 13.467], [-16.255, 5.631, 13.467], [-1.355, 2.816, 13.467], [0.0, 0.0, 13.467], [-5.418, 4.223, 13.467], [-4.064, 1.408, 13.467], [-2.709, 5.631, 13.467], [-8.128, 2.816, 13.467], [-6.773, 0.0, 13.467], [-12.192, 4.223, 13.467], [-10.837, 1.408, 13.467], [-9.482, 5.631, 13.467], [-14.901, 2.816, 13.467], [-13.546, 0.0, 13.467], [-1.355, 2.816, 11.305], [0.0, 0.0, 11.305], [-18.965, 4.223, 11.305], [-4.064, 1.408, 11.305], [-2.709, 5.631, 11.305], [-8.128, 2.816, 11.305], [-6.773, 0.0, 11.305], [-5.418, 4.223, 11.305], [-10.837, 1.408, 11.305], [-9.482, 5.631, 11.305], [-14.901, 2.816, 11.305], [-13.546, 0.0, 11.305], [-12.192, 4.223, 11.305], [-17.61, 1.408, 11.305], [-16.255, 5.631, 11.305], [-18.287, 6.335, 11.303], [-16.933, 3.519, 11.303], [-15.578, 0.704, 11.303], [-0.677, 4.927, 11.303], [-19.642, 2.112, 11.303], [-4.741, 6.335, 11.303], [-3.386, 3.519, 11.303], [-2.032, 0.704, 11.303], [-7.45, 4.927, 11.303], [-6.096, 2.112, 11.303], [-11.514, 6.335, 11.303], [-10.16, 3.519, 11.303], [-8.805, 0.704, 11.303], [-14.224, 4.927, 11.303], [-12.869, 2.112, 11.303], [-0.677, 4.927, 9.168], [-19.642, 2.112, 9.168], [-18.287, 6.335, 9.168], [-3.386, 3.519, 9.168], [-2.032, 0.704, 9.168], [-7.45, 4.927, 9.168], [-6.096, 2.112, 9.168], [-4.741, 6.335, 9.168], [-10.16, 3.519, 9.168], [-8.805, 0.704, 9.168], [-14.224, 4.927, 9.168], [-12.869, 2.112, 9.168], [-11.514, 6.335, 9.168], [-16.933, 3.519, 9.168], [-15.578, 0.704, 9.168], [-17.61, 1.408, 9.141], [-16.255, 5.631, 9.141], [-14.901, 2.816, 9.141], [-20.319, 0.0, 9.141], [-18.965, 4.223, 9.141], [-4.064, 1.408, 9.141], [-2.709, 5.631, 9.141], [-1.355, 2.816, 9.141], [-6.773, 0.0, 9.141], [-5.418, 4.223, 9.141], [-10.837, 1.408, 9.141], [-9.482, 5.631, 9.141], [-8.128, 2.816, 9.141], [-13.546, 0.0, 9.141], [-12.192, 4.223, 9.141], [0.0, 0.0, 7.077], [-18.965, 4.223, 7.077], [-17.61, 1.408, 7.077], [-2.709, 5.631, 7.077], [-1.355, 2.816, 7.077], [-6.773, 0.0, 7.077], [-5.418, 4.223, 7.077], [-4.064, 1.408, 7.077], [-9.482, 5.631, 7.077], [-8.128, 2.816, 7.077], [-13.546, 0.0, 7.077], [-12.192, 4.223, 7.077], [-10.837, 1.408, 7.077], [-16.255, 5.631, 7.077], [-14.901, 2.816, 7.077], [-16.933, 3.519, 6.98], [-15.578, 0.704, 6.98], [-14.224, 4.927, 6.98], [-19.642, 2.112, 6.98], [-18.287, 6.335, 6.98], [-3.386, 3.519, 6.98], [-2.032, 0.704, 6.98], [-0.677, 4.927, 6.98], [-6.096, 2.112, 6.98], [-4.741, 6.335, 6.98], [-10.16, 3.519, 6.98], [-8.805, 0.704, 6.98], [-7.45, 4.927, 6.98], [-12.869, 2.112, 6.98], [-11.514, 6.335, 6.98]]}}, {"contact_thickness": "6 planes", "contact_strains": [0.0303, -0.0086], "area_A2": 143.02, "weight": 0.5, "values": {"electron_barrier_eV": 0.901, "hole_barrier_eV": 1.222, "work_function_of_slab_underside_eV": 4.654, "vacuum_level_change_on_adding_sheet_eV": -0.239, "rigid_work_of_separation_J_per_m2": 0.352, "spacing_between_outer_planes_A": 3.404}, "largest_force_eV_per_A": 0.015, "structure_from_learned_potential": {"cell_A": [[-0.0, 7.039, 0.0], [-20.319, 0.0, 0.0], [0.0, 0.0, 33.06]], "symbols": ["Ga", "Ga", "Te", "Te", "Ga", "Ga", "Te", "Te", "Ga", "Ga", "Te", "Te", "Ga", "Ga", "Te", "Te", "Ga", "Ga", "Te", "Te", "Ga", "Ga", "Te", "Te", "Ga", "Ga", "Te", "Te", "Ga", "Ga", "Te", "Te", "Ga", "Ga", "Te", "Te", "Ga", "Ga", "Te", "Te", "Ti", "Ti", "Ti", "Ti", "Ti", "Ti", "Ti", "Ti", "Ti", "Ti", "Ti", "Ti", "Ti", "Ti", "Ti", "C", "C", "C", "C", "C", "C", "C", "C", "C", "C", "C", "C", "C", "C", "C", "Ti", "Ti", "Ti", "Ti", "Ti", "Ti", "Ti", "Ti", "Ti", "Ti", "Ti", "Ti", "Ti", "Ti", "Ti", "C", "C", "C", "C", "C", "C", "C", "C", "C", "C", "C", "C", "C", "C", "C", "Ti", "Ti", "Ti", "Ti", "Ti", "Ti", "Ti", "Ti", "Ti", "Ti", "Ti", "Ti", "Ti", "Ti", "Ti", "C", "C", "C", "C", "C", "C", "C", "C", "C", "C", "C", "C", "C", "C", "C", "Ti", "Ti", "Ti", "Ti", "Ti", "Ti", "Ti", "Ti", "Ti", "Ti", "Ti", "Ti", "Ti", "Ti", "Ti", "C", "C", "C", "C", "C", "C", "C", "C", "C", "C", "C", "C", "C", "C", "C", "Ti", "Ti", "Ti", "Ti", "Ti", "Ti", "Ti", "Ti", "Ti", "Ti", "Ti", "Ti", "Ti", "Ti", "Ti", "C", "C", "C", "C", "C", "C", "C", "C", "C", "C", "C", "C", "C", "C", "C", "Ti", "Ti", "Ti", "Ti", "Ti", "Ti", "Ti", "Ti", "Ti", "Ti", "Ti", "Ti", "Ti", "Ti", "Ti", "C", "C", "C", "C", "C", "C", "C", "C", "C", "C", "C", "C", "C", "C", "C"], "positions_A": [[-29.515, 4.762, 24.78], [-29.527, 4.748, 22.364], [-29.534, 7.131, 26.021], [-29.522, 7.075, 21.11], [-31.568, 8.303, 24.727], [-31.582, 8.279, 22.291], [-31.563, 10.64, 26.026], [-31.576, 10.654, 21.064], [-25.459, 4.798, 24.738], [-25.451, 4.807, 22.307], [-25.421, 7.145, 26.018], [-25.454, 7.188, 21.08], [-27.486, 8.312, 24.788], [-27.489, 8.306, 22.374], [-27.467, 10.661, 26.06], [-27.51, 10.614, 21.061], [-21.322, 4.838, 24.766], [-21.3, 4.86, 22.35], [-21.335, 7.184, 26.038], [-21.302, 7.168, 21.025], [-23.376, 8.313, 24.742], [-23.365, 8.335, 22.313], [-23.387, 10.683, 25.981], [-23.337, 10.718, 21.122], [-17.28, 4.816, 24.708], [-17.28, 4.812, 22.27], [-17.298, 7.159, 25.991], [-17.27, 7.198, 21.047], [-19.322, 8.367, 24.727], [-19.309, 8.365, 22.296], [-19.296, 10.694, 26.03], [-19.307, 10.725, 21.01], [-13.259, 4.814, 24.749], [-13.264, 4.788, 22.324], [-13.25, 7.14, 26.054], [-13.285, 7.11, 21.005], [-15.25, 8.33, 24.75], [-15.253, 8.321, 22.331], [-15.279, 10.675, 26.026], [-15.244, 10.629, 21.021], [-2.718, 5.621, 17.709], [-1.364, 2.812, 17.713], [-0.011, -0.001, 17.742], [-5.416, 4.223, 17.705], [-4.064, 1.404, 17.712], [-9.473, 5.641, 17.722], [-8.124, 2.816, 17.73], [-6.766, -0.002, 17.715], [-12.18, 4.219, 17.738], [-10.827, 1.41, 17.709], [-16.256, 5.632, 17.716], [-14.901, 2.82, 17.751], [-13.542, -0.001, 17.764], [-18.969, 4.219, 17.756], [-17.613, 1.399, 17.732], [-19.65, 2.09, 17.808], [-18.304, 6.321, 17.799], [-16.943, 3.52, 17.808], [-2.053, 0.713, 17.79], [-0.692, 4.921, 17.811], [-6.089, 2.113, 17.794], [-4.734, 6.318, 17.776], [-3.399, 3.514, 17.765], [-8.79, 0.733, 17.776], [-7.446, 4.958, 17.793], [-12.864, 2.127, 17.814], [-11.498, 6.342, 17.813], [-10.134, 3.53, 17.788], [-15.571, 0.713, 17.809], [-14.214, 4.942, 17.808], [-2.032, 0.704, 15.642], [-0.677, 4.927, 15.642], [-19.642, 2.112, 15.642], [-4.741, 6.335, 15.642], [-3.386, 3.519, 15.642], [-8.805, 0.704, 15.642], [-7.45, 4.927, 15.642], [-6.096, 2.112, 15.642], [-11.514, 6.335, 15.642], [-10.16, 3.519, 15.642], [-15.578, 0.704, 15.642], [-14.224, 4.927, 15.642], [-12.869, 2.112, 15.642], [-18.287, 6.335, 15.642], [-16.933, 3.519, 15.642], [-18.965, 4.223, 15.656], [-17.61, 1.408, 15.656], [-16.255, 5.631, 15.656], [-1.355, 2.816, 15.656], [0.0, 0.0, 15.656], [-5.418, 4.223, 15.656], [-4.064, 1.408, 15.656], [-2.709, 5.631, 15.656], [-8.128, 2.816, 15.656], [-6.773, 0.0, 15.656], [-12.192, 4.223, 15.656], [-10.837, 1.408, 15.656], [-9.482, 5.631, 15.656], [-14.901, 2.816, 15.656], [-13.546, 0.0, 15.656], [-1.355, 2.816, 13.489], [0.0, 0.0, 13.489], [-18.965, 4.223, 13.489], [-4.064, 1.408, 13.489], [-2.709, 5.631, 13.489], [-8.128, 2.816, 13.489], [-6.773, 0.0, 13.489], [-5.418, 4.223, 13.489], [-10.837, 1.408, 13.489], [-9.482, 5.631, 13.489], [-14.901, 2.816, 13.489], [-13.546, 0.0, 13.489], [-12.192, 4.223, 13.489], [-17.61, 1.408, 13.489], [-16.255, 5.631, 13.489], [-18.287, 6.335, 13.492], [-16.933, 3.519, 13.492], [-15.578, 0.704, 13.492], [-0.677, 4.927, 13.492], [-19.642, 2.112, 13.492], [-4.741, 6.335, 13.492], [-3.386, 3.519, 13.492], [-2.032, 0.704, 13.492], [-7.45, 4.927, 13.492], [-6.096, 2.112, 13.492], [-11.514, 6.335, 13.492], [-10.16, 3.519, 13.492], [-8.805, 0.704, 13.492], [-14.224, 4.927, 13.492], [-12.869, 2.112, 13.492], [-0.677, 4.927, 11.327], [-19.642, 2.112, 11.327], [-18.287, 6.335, 11.327], [-3.386, 3.519, 11.327], [-2.032, 0.704, 11.327], [-7.45, 4.927, 11.327], [-6.096, 2.112, 11.327], [-4.741, 6.335, 11.327], [-10.16, 3.519, 11.327], [-8.805, 0.704, 11.327], [-14.224, 4.927, 11.327], [-12.869, 2.112, 11.327], [-11.514, 6.335, 11.327], [-16.933, 3.519, 11.327], [-15.578, 0.704, 11.327], [-17.61, 1.408, 11.323], [-16.255, 5.631, 11.323], [-14.901, 2.816, 11.323], [-20.319, 0.0, 11.323], [-18.965, 4.223, 11.323], [-4.064, 1.408, 11.323], [-2.709, 5.631, 11.323], [-1.355, 2.816, 11.323], [-6.773, 0.0, 11.323], [-5.418, 4.223, 11.323], [-10.837, 1.408, 11.323], [-9.482, 5.631, 11.323], [-8.128, 2.816, 11.323], [-13.546, 0.0, 11.323], [-12.192, 4.223, 11.323], [0.0, 0.0, 9.18], [-18.965, 4.223, 9.18], [-17.61, 1.408, 9.18], [-2.709, 5.631, 9.18], [-1.355, 2.816, 9.18], [-6.773, 0.0, 9.18], [-5.418, 4.223, 9.18], [-4.064, 1.408, 9.18], [-9.482, 5.631, 9.18], [-8.128, 2.816, 9.18], [-13.546, 0.0, 9.18], [-12.192, 4.223, 9.18], [-10.837, 1.408, 9.18], [-16.255, 5.631, 9.18], [-14.901, 2.816, 9.18], [-16.933, 3.519, 9.167], [-15.578, 0.704, 9.167], [-14.224, 4.927, 9.167], [-19.642, 2.112, 9.167], [-18.287, 6.335, 9.167], [-3.386, 3.519, 9.167], [-2.032, 0.704, 9.167], [-0.677, 4.927, 9.167], [-6.096, 2.112, 9.167], [-4.741, 6.335, 9.167], [-10.16, 3.519, 9.167], [-8.805, 0.704, 9.167], [-7.45, 4.927, 9.167], [-12.869, 2.112, 9.167], [-11.514, 6.335, 9.167], [-19.642, 2.112, 7.096], [-18.287, 6.335, 7.096], [-16.933, 3.519, 7.096], [-2.032, 0.704, 7.096], [-0.677, 4.927, 7.096], [-6.096, 2.112, 7.096], [-4.741, 6.335, 7.096], [-3.386, 3.519, 7.096], [-8.805, 0.704, 7.096], [-7.45, 4.927, 7.096], [-12.869, 2.112, 7.096], [-11.514, 6.335, 7.096], [-10.16, 3.519, 7.096], [-15.578, 0.704, 7.096], [-14.224, 4.927, 7.096], [-16.255, 5.631, 7.0], [-14.901, 2.816, 7.0], [-13.546, 0.0, 7.0], [-18.965, 4.223, 7.0], [-17.61, 1.408, 7.0], [-2.709, 5.631, 7.0], [-1.355, 2.816, 7.0], [0.0, 0.0, 7.0], [-5.418, 4.223, 7.0], [-4.064, 1.408, 7.0], [-9.482, 5.631, 7.0], [-8.128, 2.816, 7.0], [-6.773, 0.0, 7.0], [-12.192, 4.223, 7.0], [-10.837, 1.408, 7.0]]}, "structure_after_dft": {"cell_A": [[-0.0, 7.039, 0.0], [-20.319, 0.0, 0.0], [0.0, 0.0, 33.06]], "symbols": ["Ga", "Ga", "Te", "Te", "Ga", "Ga", "Te", "Te", "Ga", "Ga", "Te", "Te", "Ga", "Ga", "Te", "Te", "Ga", "Ga", "Te", "Te", "Ga", "Ga", "Te", "Te", "Ga", "Ga", "Te", "Te", "Ga", "Ga", "Te", "Te", "Ga", "Ga", "Te", "Te", "Ga", "Ga", "Te", "Te", "Ti", "Ti", "Ti", "Ti", "Ti", "Ti", "Ti", "Ti", "Ti", "Ti", "Ti", "Ti", "Ti", "Ti", "Ti", "C", "C", "C", "C", "C", "C", "C", "C", "C", "C", "C", "C", "C", "C", "C", "Ti", "Ti", "Ti", "Ti", "Ti", "Ti", "Ti", "Ti", "Ti", "Ti", "Ti", "Ti", "Ti", "Ti", "Ti", "C", "C", "C", "C", "C", "C", "C", "C", "C", "C", "C", "C", "C", "C", "C", "Ti", "Ti", "Ti", "Ti", "Ti", "Ti", "Ti", "Ti", "Ti", "Ti", "Ti", "Ti", "Ti", "Ti", "Ti", "C", "C", "C", "C", "C", "C", "C", "C", "C", "C", "C", "C", "C", "C", "C", "Ti", "Ti", "Ti", "Ti", "Ti", "Ti", "Ti", "Ti", "Ti", "Ti", "Ti", "Ti", "Ti", "Ti", "Ti", "C", "C", "C", "C", "C", "C", "C", "C", "C", "C", "C", "C", "C", "C", "C", "Ti", "Ti", "Ti", "Ti", "Ti", "Ti", "Ti", "Ti", "Ti", "Ti", "Ti", "Ti", "Ti", "Ti", "Ti", "C", "C", "C", "C", "C", "C", "C", "C", "C", "C", "C", "C", "C", "C", "C", "Ti", "Ti", "Ti", "Ti", "Ti", "Ti", "Ti", "Ti", "Ti", "Ti", "Ti", "Ti", "Ti", "Ti", "Ti", "C", "C", "C", "C", "C", "C", "C", "C", "C", "C", "C", "C", "C", "C", "C"], "positions_A": [[-29.508, 4.769, 24.858], [-29.522, 4.765, 22.436], [-29.529, 7.134, 26.088], [-29.507, 7.106, 21.186], [-31.561, 8.304, 24.811], [-31.577, 8.294, 22.374], [-31.559, 10.644, 26.086], [-31.567, 10.668, 21.145], [-25.454, 4.794, 24.842], [-25.455, 4.798, 22.411], [-25.423, 7.143, 26.1], [-25.448, 7.166, 21.174], [-27.478, 8.314, 24.871], [-27.48, 8.314, 22.451], [-27.469, 10.66, 26.133], [-27.498, 10.63, 21.15], [-21.33, 4.819, 24.852], [-21.316, 4.831, 22.431], [-21.338, 7.166, 26.108], [-21.325, 7.152, 21.13], [-23.379, 8.306, 24.84], [-23.374, 8.316, 22.412], [-23.389, 10.673, 26.067], [-23.367, 10.69, 21.205], [-17.285, 4.806, 24.797], [-17.291, 4.805, 22.36], [-17.298, 7.15, 26.061], [-17.287, 7.186, 21.135], [-19.325, 8.356, 24.823], [-19.318, 8.358, 22.392], [-19.3, 10.685, 26.104], [-19.324, 10.705, 21.093], [-13.258, 4.812, 24.829], [-13.269, 4.8, 22.401], [-13.245, 7.14, 26.118], [-13.278, 7.122, 21.083], [-15.25, 8.321, 24.832], [-15.257, 8.317, 22.409], [-15.278, 10.668, 26.089], [-15.256, 10.635, 21.108], [-2.715, 5.625, 17.676], [-1.364, 2.814, 17.678], [-0.01, -0.0, 17.7], [-5.417, 4.223, 17.676], [-4.067, 1.406, 17.68], [-9.477, 5.641, 17.685], [-8.122, 2.82, 17.691], [-6.769, 0.0, 17.682], [-12.181, 4.219, 17.698], [-10.829, 1.412, 17.678], [-16.258, 5.633, 17.682], [-14.903, 2.826, 17.707], [-13.542, 0.002, 17.718], [-18.97, 4.216, 17.71], [-17.611, 1.397, 17.693], [-19.652, 2.093, 17.789], [-18.298, 6.323, 17.785], [-16.94, 3.517, 17.791], [-2.049, 0.706, 17.778], [-0.692, 4.918, 17.789], [-6.09, 2.111, 17.783], [-4.738, 6.32, 17.771], [-3.396, 3.514, 17.764], [-8.794, 0.72, 17.772], [-7.445, 4.946, 17.78], [-12.86, 2.121, 17.795], [-11.499, 6.34, 17.792], [-10.142, 3.523, 17.778], [-15.578, 0.704, 17.792], [-14.219, 4.934, 17.792], [-2.032, 0.704, 15.594], [-0.677, 4.927, 15.594], [-19.642, 2.112, 15.594], [-4.741, 6.335, 15.594], [-3.386, 3.519, 15.594], [-8.805, 0.704, 15.594], [-7.45, 4.927, 15.594], [-6.096, 2.112, 15.594], [-11.514, 6.335, 15.594], [-10.16, 3.519, 15.594], [-15.578, 0.704, 15.594], [-14.224, 4.927, 15.594], [-12.869, 2.112, 15.594], [-18.287, 6.335, 15.594], [-16.933, 3.519, 15.594], [-18.965, 4.223, 15.625], [-17.61, 1.408, 15.625], [-16.255, 5.631, 15.625], [-1.355, 2.816, 15.625], [0.0, 0.0, 15.625], [-5.418, 4.223, 15.625], [-4.064, 1.408, 15.625], [-2.709, 5.631, 15.625], [-8.128, 2.816, 15.625], [-6.773, 0.0, 15.625], [-12.192, 4.223, 15.625], [-10.837, 1.408, 15.625], [-9.482, 5.631, 15.625], [-14.901, 2.816, 15.625], [-13.546, 0.0, 15.625], [-1.355, 2.816, 13.459], [0.0, 0.0, 13.459], [-18.965, 4.223, 13.459], [-4.064, 1.408, 13.459], [-2.709, 5.631, 13.459], [-8.128, 2.816, 13.459], [-6.773, 0.0, 13.459], [-5.418, 4.223, 13.459], [-10.837, 1.408, 13.459], [-9.482, 5.631, 13.459], [-14.901, 2.816, 13.459], [-13.546, 0.0, 13.459], [-12.192, 4.223, 13.459], [-17.61, 1.408, 13.459], [-16.255, 5.631, 13.459], [-18.287, 6.335, 13.471], [-16.933, 3.519, 13.471], [-15.578, 0.704, 13.471], [-0.677, 4.927, 13.471], [-19.642, 2.112, 13.471], [-4.741, 6.335, 13.471], [-3.386, 3.519, 13.471], [-2.032, 0.704, 13.471], [-7.45, 4.927, 13.471], [-6.096, 2.112, 13.471], [-11.514, 6.335, 13.471], [-10.16, 3.519, 13.471], [-8.805, 0.704, 13.471], [-14.224, 4.927, 13.471], [-12.869, 2.112, 13.471], [-0.677, 4.927, 11.317], [-19.642, 2.112, 11.317], [-18.287, 6.335, 11.317], [-3.386, 3.519, 11.317], [-2.032, 0.704, 11.317], [-7.45, 4.927, 11.317], [-6.096, 2.112, 11.317], [-4.741, 6.335, 11.317], [-10.16, 3.519, 11.317], [-8.805, 0.704, 11.317], [-14.224, 4.927, 11.317], [-12.869, 2.112, 11.317], [-11.514, 6.335, 11.317], [-16.933, 3.519, 11.317], [-15.578, 0.704, 11.317], [-17.61, 1.408, 11.303], [-16.255, 5.631, 11.303], [-14.901, 2.816, 11.303], [-20.319, 0.0, 11.303], [-18.965, 4.223, 11.303], [-4.064, 1.408, 11.303], [-2.709, 5.631, 11.303], [-1.355, 2.816, 11.303], [-6.773, 0.0, 11.303], [-5.418, 4.223, 11.303], [-10.837, 1.408, 11.303], [-9.482, 5.631, 11.303], [-8.128, 2.816, 11.303], [-13.546, 0.0, 11.303], [-12.192, 4.223, 11.303], [0.0, 0.0, 9.182], [-18.965, 4.223, 9.182], [-17.61, 1.408, 9.182], [-2.709, 5.631, 9.182], [-1.355, 2.816, 9.182], [-6.773, 0.0, 9.182], [-5.418, 4.223, 9.182], [-4.064, 1.408, 9.182], [-9.482, 5.631, 9.182], [-8.128, 2.816, 9.182], [-13.546, 0.0, 9.182], [-12.192, 4.223, 9.182], [-10.837, 1.408, 9.182], [-16.255, 5.631, 9.182], [-14.901, 2.816, 9.182], [-16.933, 3.519, 9.151], [-15.578, 0.704, 9.151], [-14.224, 4.927, 9.151], [-19.642, 2.112, 9.151], [-18.287, 6.335, 9.151], [-3.386, 3.519, 9.151], [-2.032, 0.704, 9.151], [-0.677, 4.927, 9.151], [-6.096, 2.112, 9.151], [-4.741, 6.335, 9.151], [-10.16, 3.519, 9.151], [-8.805, 0.704, 9.151], [-7.45, 4.927, 9.151], [-12.869, 2.112, 9.151], [-11.514, 6.335, 9.151], [-19.642, 2.112, 7.089], [-18.287, 6.335, 7.089], [-16.933, 3.519, 7.089], [-2.032, 0.704, 7.089], [-0.677, 4.927, 7.089], [-6.096, 2.112, 7.089], [-4.741, 6.335, 7.089], [-3.386, 3.519, 7.089], [-8.805, 0.704, 7.089], [-7.45, 4.927, 7.089], [-12.869, 2.112, 7.089], [-11.514, 6.335, 7.089], [-10.16, 3.519, 7.089], [-15.578, 0.704, 7.089], [-14.224, 4.927, 7.089], [-16.255, 5.631, 6.986], [-14.901, 2.816, 6.986], [-13.546, 0.0, 6.986], [-18.965, 4.223, 6.986], [-17.61, 1.408, 6.986], [-2.709, 5.631, 6.986], [-1.355, 2.816, 6.986], [0.0, 0.0, 6.986], [-5.418, 4.223, 6.986], [-4.064, 1.408, 6.986], [-9.482, 5.631, 6.986], [-8.128, 2.816, 6.986], [-6.773, 0.0, 6.986], [-12.192, 4.223, 6.986], [-10.837, 1.408, 6.986]]}}], "run_times": ["starting structure from the learned potential PET-MAD, 2 runs (190 to 220 atoms): 95 to 100 s each on 16 vCPUs (AMD EPYC).", "r²SCAN+rVV10 relaxation in our DFT code, 2 runs (190 to 220 atoms): 1,895 to 2,210 s each on 60 vCPUs (AMD EPYC, Intel Xeon).", "r²SCAN+rVV10 single point in our DFT code, 2 runs (190 to 220 atoms): 335 to 367 s each on 60 vCPUs (AMD EPYC).", "r²SCAN+rVV10 single points on the whole and its two parts in our DFT code, 2 runs (190 to 220 atoms): 587 to 823 s each on 60 vCPUs (AMD EPYC, Intel Xeon)."]}